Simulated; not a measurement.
{"formula": "Li2SrNpCl8", "space_group": "P2/m", "property": "magnetic ground state among collinear orders", "method": {"name": "r²SCAN+U (U = 1 eV on Np)", "program": "dft", "known_error": "Our tests don't give its error for the magnetic order of a compound of Np or Pu, and it can choose the wrong order, or give one to a crystal that really has none."}, "notes": ["The moments are spins alone, and a site's is that within a sphere whose radius is about 0.4 of its atom's shortest bond.", "A label such as Cl2 counts that element's sites, in the structure's order.", "The values with spin–orbit coupling rest on a further run, with no atom moved and the spins started along c. All the others leave it out. A small change in an actinide's spin doesn't show that the coupling matters little.", "The moments on neptunium are the spins alone, without the orbital moment, which opposes the spin and is usually as large or larger. The real moments on neptunium, and their order, may be quite different, or they may vanish.", "With spin–orbit coupling a gap in r²SCAN+U is usually too narrow, so it needn't be nearer the real one than the gap without."], "caution": "Some of these results are doubtful; see the notes after them.", "structure": {"cell": {"a": 6.147, "b": 8.61, "c": 6.21, "beta": 93.32}, "sites": [["Li", "2i", 0, 0.1953, 0], ["Sr", "1g", 0.5, 0, 0.5], ["Np", "1h", 0.5, 0.5, 0.5], ["Cl", "2m", 0.2025, 0, 0.8289], ["Cl", "2n", 0.2341, 0.5, 0.8014], ["Cl", "4o", 0.2718, 0.2716, 0.3069]], "relaxed_in": "r²SCAN+U (U = 1 eV on Np)", "starting_structure": "a calculated one from the Alexandria database"}, "values": {"magnetic_order": "ferromagnetic", "kind_of_order_is_decided_in_this_method": false, "net_moment_μB_per_formula_unit": 3.0, "magnetisation_T": 0.11, "site_moments_μB": {"Np": 2.86, "Cl2": -0.03}, "with_spin_orbit": {"sizes_of_spin_moments_μB": {"Np": 2.71}, "net_spin_moment_μB_per_formula_unit": 2.88}, "without_it_on_the_same_k_points": {"sizes_of_spin_moments_μB": {"Np": 2.86}, "net_spin_moment_μB_per_formula_unit": 3.0}, "list_of_orders": [{"order": "spins opposed in none of the Np–Np pairs at 6.15 Å, all at 6.21 Å and all at 8.61 Å", "energy_meV_per_magnetic_atom": -0.7}, {"order": "spins opposed in all of the Np–Np pairs at 6.15 Å, none at 6.21 Å and all at 8.61 Å", "energy_meV_per_magnetic_atom": -0.7}, {"order": "spins opposed in all of the Np–Np pairs at 6.15 Å, none at 6.21 Å and none at 8.61 Å", "energy_meV_per_magnetic_atom": -0.7}, {"order": "spins opposed in none of the Np–Np pairs at 6.15 Å, all at 6.21 Å and none at 8.61 Å", "energy_meV_per_magnetic_atom": -0.7}, {"order": "parallel spins", "energy_meV_per_magnetic_atom": 0}]}, "ground_state": {"method": "r²SCAN+U", "program": "dft", "energy_above_hull_meV_per_atom": 47}, "notes_on_the_results": {"notes": ["By their coarse meshes of k-points, the list's energies can be several meV off.", "The lowest orders that were compared lie within 1 meV per magnetic atom of each other, so in this method the crystal would order only below about 10 K, if at all, unless other pairs of spins couple more strongly.", "The magnetic order is undecided, since the lowest states are too close to rank with confidence. One of them has opposed spins and no net moment, and the values are for another.", "No state is clearly lower than this one, of those found from nine collinear starts. The list's distances and energies, per Np, are from rougher runs with fewer k-points, on the structure relaxed from parallel spins. With the full k-points, and relaxed only where that promised a gain, the best other state lies 0.2 meV per Np lower. That is so slight that parallel spins are shown by convention. The gap depends on the order: in r²SCAN+U and on the same k-points, another state, with opposed spins and no net moment, has a gap that is 0.07 eV wider. The list leaves out further states, from −0.6 up.", "The electrons with a U may settle in several states, and this is the lowest that a search found in this cell."]}}